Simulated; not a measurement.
{"material": "amorphous SiO₂/largely crystalline HfO₂ with an oxide layer of 75% Sr and 25% La", "family": "dipole layers between amorphous silica and largely crystalline hafnia", "design": {"dopant": "La", "codopant": "Sr", "share": 75}, "added_cations_1e14_per_cm2": {"La": 1.81, "Sr": 5.44}, "method": "Learned potentials made this structure. NEP89 quenched the two films, and PET-MAD relaxed them, and then, with every mass set to 25 u, melted the middle of the stack at 5000 K, held it at 3200 K for 4.5 ps, cooled it to 1400 K in 9 ps and then to 100 K, and relaxed it. r²SCAN at 500 eV (PAW, Γ point, dipole correction) then relaxed it for up to 12 steps, towards 0.12 eV/Å. Atoms tagged 0 stayed where the potentials put them, and those tagged 2 moved as one body. The undoped stacks' and crystalline oxides' values were calculated beforehand in the DFT code, with the same PAW files. A threshold shift is the vacuum step of a blank, which is the same stack with a layer of HfO₂, less this stack's.", "check_against_measurements": "This method missed its check: for six elements, differences between mean shifts were 0.32 V off, where 0.25 was allowed and predicting no change gives 0.44. That supports a large change's direction, and not its size. The other quantities are unchecked. Measured with Sr alone, in other stacks: the most negative of five caps of unknown dose (Kirsch et al., Applied Physics Letters, 2008), whose shifts were 0.25 to 0.6 V in size (Sivasubramani et al., VLSI Symposium 2007).", "limits": "There is no silicon channel, gate metal or fixed charge, and the layer was put at the interface by hand. The potentials have no explicit long-range electrostatics. PET-MAD's energies favour large dipoles more than r²SCAN's do, so it probably exaggerates differences between layers. The slab's free faces can set its gap. The melt's height is fixed by an assumed volume for each oxide, which the added thickness mostly repeats.", "note": "This is one small glass. Its step scatters from glass to glass by 0.6 to 1.2 V, depending on the layer, so only the mean of many is a prediction. A state's shares are as the DFT code divides it among the atoms, and another division would give other shares.", "zero_of_the_shifts": "The blank only adds HfO₂ to HfO₂, which should shift nothing, yet its vacuum step lies 0.26 ± 0.05 V from that of the stack with no layer, for an unknown cause. So the zero of these shifts is unsure by about that much, and those from the blank were mostly more negative than the measured ones.", "threshold_shift_of_all_cells_V": {"mean": -1.017, "standard_error": 0.077, "cells": 128, "mean_from_the_stack_with_no_layer": -0.752}, "r2SCAN": {"vacuum_step_hafnia_less_silica_eV": -0.149, "slab_gap_eV": 3.745, "highest_filled_state_shares": {"O": 0.96, "Si": 0.0, "Hf": 0.03, "Sr": 0.01, "La": 0.0}, "lowest_empty_state_shares": {"O": 0.65, "Si": 0.13, "Hf": 0.03, "Sr": 0.14, "La": 0.05}, "threshold_shift_V": -1.351, "largest_force_left_eV_per_angstrom": 0.119, "dopants": {"La": {"effective_coordination_number": 4.19, "oxygen_bond_angstrom": 2.353, "share_of_its_oxygens_on_Si": 0.56, "share_of_its_oxygens_on_Hf": 0.33}, "Sr": {"effective_coordination_number": 5.45, "oxygen_bond_angstrom": 2.545, "share_of_its_oxygens_on_Si": 0.35, "share_of_its_oxygens_on_Hf": 0.61}}, "Si_O_Si_bridges": 45, "oxygens_on_one_Si": 6, "O_O_bonds": 0}, "structure_from_the_learned_potentials": {"cell_angstrom": [10.5, 10.5, 29.0], "elements": "O Si O O O O Si O O O Si O O O Si O O Si O Si O Si O O O Si O Si Si O Si Si O O O O Si O O O O O Si O O O O O Si Si Si Si O O O O O O O O Si O O Si Si Si O O Si O Si O O Hf O Hf Hf Hf Hf O Hf O Hf Hf O O Hf O Hf O Hf O Hf O O Hf O O O Hf O Hf O O O O O O O O O O Hf O O O O O O O O O O O Hf Hf Hf O Hf O O Hf O O O O Hf O Hf O Hf O O O Sr O Sr O O La Sr O O O Sr Sr Sr La O O O", "tags": "01010000100110100100010101110100001000111101111011010101101111101001001111221122122112121211222211111221222112212122211112221221111212111222212111111111111111111", "positions_angstrom": [[2.121, 7.28, 5.115], [6.756, 8.886, 9.756], [10.264, 1.556, 7.85], [8.073, 2.48, 11.454], [2.691, 8.242, 7.604], [8.355, 8.876, 6.669], [4.831, 10.38, 5.999], [0.05, 10.174, 5.889], [7.086, 2.064, 13.934], [6.27, 8.581, 8.237], [0.687, 0.964, 6.626], [9.325, 6.769, 13.595], [1.56, 2.851, 9.76], [10.127, 7.461, 5.486], [8.611, 5.399, 13.102], [0.096, 8.623, 7.902], [5.405, 4.219, 6.265], [5.42, 4.757, 9.888], [1.073, 3.748, 7.455], [0.381, 2.865, 8.609], [3.674, 9.359, 5.42], [8.359, 3.771, 10.513], [3.021, 3.514, 5.592], [6.996, 7.556, 10.696], [0.8, 4.905, 5.131], [3.874, 8.504, 12.667], [5.411, 7.898, 12.824], [7.087, 1.552, 12.442], [0.868, 6.426, 5.699], [4.23, 3.683, 10.108], [1.425, 3.586, 5.879], [3.498, 0.993, 8.221], [4.831, 1.484, 5.524], [4.603, 10.494, 7.591], [8.086, 9.814, 9.892], [6.742, 6.724, 6.508], [9.913, 8.779, 6.44], [4.023, 2.496, 7.823], [3.593, 0.846, 9.847], [2.204, 5.16, 10.914], [9.495, 8.592, 11.676], [10.197, 0.616, 11.24], [6.857, 8.356, 6.751], [3.281, 7.631, 11.435], [3.836, 10.119, 12.251], [9.566, 3.462, 9.456], [5.231, 5.751, 11.146], [1.055, 6.288, 7.317], [1.97, 6.748, 11.123], [6.189, 6.809, 11.893], [1.317, 7.613, 8.207], [10.262, 7.932, 12.931], [0.813, 2.128, 5.476], [0.982, 7.017, 12.362], [2.126, 0.716, 7.369], [5.649, 1.424, 11.646], [2.558, 2.827, 12.096], [6.137, 9.443, 5.755], [6.953, 4.191, 9.872], [1.336, 7.313, 9.763], [4.63, 0.331, 11.007], [0.008, 8.98, 14.106], [3.13, 8.47, 14.047], [5.452, 5.758, 6.878], [8.996, 10.074, 11.241], [3.242, 7.932, 6.087], [4.287, 6.706, 6.271], [5.493, 9.639, 10.386], [4.372, 2.923, 6.28], [5.309, 5.519, 8.485], [2.73, 3.613, 10.724], [7.037, 5.881, 12.954], [4.198, 1.854, 19.539], [7.835, 5.643, 18.54], [2.568, 3.258, 21.864], [4.318, 4.672, 22.35], [4.432, 5.374, 18.164], [9.543, 2.918, 19.546], [4.318, 9.919, 22.363], [6.072, 5.784, 22.07], [6.274, 8.254, 19.882], [9.566, 3.254, 21.868], [0.818, 4.669, 22.35], [2.385, 8.573, 19.731], [2.595, 4.242, 18.16], [2.567, 0.532, 22.067], [9.735, 8.107, 19.851], [4.316, 8.545, 23.835], [0.582, 0.057, 18.166], [7.814, 3.296, 23.823], [4.544, 0.114, 18.251], [6.15, 4.145, 18.027], [9.568, 2.003, 23.452], [2.567, 8.506, 21.88], [4.314, 3.3, 23.821], [0.819, 9.917, 22.363], [9.706, 6.52, 18.529], [7.749, 9.694, 20.229], [9.436, 1.415, 17.778], [1.17, 5.893, 18.643], [0.997, 5.927, 16.612], [7.82, 4.67, 22.353], [0.817, 6.104, 23.881], [5.87, 6.653, 18.761], [4.318, 0.861, 23.88], [6.065, 3.259, 21.866], [6.065, 8.507, 21.88], [0.798, 4.378, 20.125], [7.758, 4.326, 20.2], [0.818, 0.859, 23.882], [0.82, 3.298, 23.821], [0.913, 1.919, 19.293], [2.568, 7.25, 23.459], [4.377, 4.362, 20.171], [7.823, 6.103, 23.884], [9.568, 0.526, 22.072], [6.07, 0.532, 22.07], [0.964, 7.111, 20.319], [1.137, 8.329, 18.066], [6.125, 1.43, 18.019], [0.685, 9.715, 20.278], [9.569, 5.782, 22.066], [9.566, 8.503, 21.878], [4.318, 6.105, 23.879], [6.093, 2.89, 19.638], [7.816, 9.917, 22.365], [6.068, 2.007, 23.45], [7.934, 7.106, 20.069], [2.561, 3.037, 19.769], [7.864, 1.805, 19.814], [3.1, 6.843, 18.745], [2.569, 2.008, 23.449], [7.682, 6.284, 16.602], [2.566, 5.784, 22.065], [2.576, 10.354, 18.623], [6.178, 9.328, 18.199], [7.817, 0.242, 18.312], [7.818, 0.858, 23.885], [9.569, 7.25, 23.459], [0.818, 8.545, 23.835], [6.07, 7.253, 23.461], [4.6, 5.955, 16.289], [7.813, 8.544, 23.837], [4.388, 9.328, 20.101], [0.074, 3.815, 16.021], [9.372, 9.351, 18.298], [6.629, 4.3, 15.519], [0.765, 10.478, 16.231], [9.198, 4.074, 18.004], [9.241, 0.462, 14.916], [6.08, 8.16, 16.073], [7.918, 0.103, 12.423], [8.888, 4.286, 14.196], [4.145, 9.957, 16.433], [2.531, 0.296, 14.66], [9.726, 7.71, 16.353], [2.678, 7.638, 16.208], [0.258, 2.599, 12.235], [0.511, 2.012, 14.297], [7.875, 9.932, 16.253], [9.03, 4.855, 11.576]]}, "structure_after_r2SCAN": {"cell_angstrom": [10.5, 10.5, 29.0], "elements": "O Si O O O O Si O O O Si O O O Si O O Si O Si O Si O O O Si O Si Si O Si Si O O O O Si O O O O O Si O O O O O Si Si Si Si O O O O O O O O Si O O Si Si Si O O Si O Si O O Hf O Hf Hf Hf Hf O Hf O Hf Hf O O Hf O Hf O Hf O Hf O O Hf O O O Hf O Hf O O O O O O O O O O Hf O O O O O O O O O O O Hf Hf Hf O Hf O O Hf O O O O Hf O Hf O Hf O O O Sr O Sr O O La Sr O O O Sr Sr Sr La O O O", "tags": "01010000100110100100010101110100001000111101111011010101101111101001001111221122122112121211222211111221222112212122211112221221111212111222212111111111111111111", "positions_angstrom": [[2.121, 7.28, 5.115], [6.767, 8.808, 9.761], [10.264, 1.556, 7.85], [8.014, 2.52, 11.41], [2.691, 8.242, 7.604], [8.355, 8.876, 6.669], [4.831, 10.38, 5.999], [0.05, 10.174, 5.889], [6.971, 1.968, 13.862], [6.27, 8.581, 8.237], [0.687, 0.964, 6.626], [9.19, 6.736, 13.395], [1.56, 2.822, 9.737], [10.127, 7.461, 5.486], [8.598, 5.294, 12.937], [0.096, 8.623, 7.902], [5.405, 4.219, 6.265], [5.386, 4.671, 9.837], [1.073, 3.748, 7.455], [0.381, 2.865, 8.609], [3.674, 9.359, 5.42], [8.308, 3.752, 10.391], [3.021, 3.514, 5.592], [7.031, 7.449, 10.658], [0.8, 4.905, 5.131], [3.906, 8.381, 12.582], [5.45, 7.798, 12.745], [7.068, 1.526, 12.345], [0.868, 6.426, 5.699], [4.193, 3.619, 10.073], [1.425, 3.586, 5.879], [3.498, 0.993, 8.221], [4.831, 1.484, 5.524], [4.603, 10.494, 7.591], [8.11, 9.702, 9.841], [6.742, 6.724, 6.508], [9.913, 8.779, 6.44], [4.023, 2.496, 7.823], [3.582, 0.779, 9.837], [2.198, 5.151, 10.797], [9.658, 8.716, 11.709], [10.147, 0.703, 10.903], [6.857, 8.356, 6.751], [3.301, 7.574, 11.314], [3.828, 10.007, 12.23], [9.538, 3.464, 9.368], [5.228, 5.646, 11.111], [1.055, 6.288, 7.317], [1.964, 6.711, 11.071], [6.214, 6.685, 11.84], [1.317, 7.613, 8.207], [10.28, 7.852, 12.911], [0.813, 2.128, 5.476], [0.994, 6.926, 12.34], [2.126, 0.716, 7.369], [5.628, 1.373, 11.569], [2.526, 2.887, 12.114], [6.137, 9.443, 5.755], [6.888, 4.056, 9.721], [1.284, 7.331, 9.759], [4.616, 0.242, 10.991], [0.097, 8.698, 14.225], [3.206, 8.161, 13.964], [5.452, 5.758, 6.878], [9.046, 10.104, 11.129], [3.242, 7.932, 6.087], [4.287, 6.706, 6.271], [5.506, 9.55, 10.406], [4.372, 2.923, 6.28], [5.309, 5.519, 8.485], [2.702, 3.596, 10.715], [6.99, 5.697, 12.905], [3.671, 1.308, 19.383], [7.242, 5.111, 18.217], [1.938, 2.639, 21.563], [3.688, 4.053, 22.049], [3.766, 4.788, 17.874], [8.894, 2.393, 19.312], [3.688, 9.3, 22.062], [5.442, 5.165, 21.769], [5.638, 7.653, 19.57], [8.936, 2.636, 21.567], [0.188, 4.051, 22.049], [1.749, 8.022, 19.352], [1.93, 3.544, 17.829], [1.937, -0.087, 21.766], [9.033, 7.622, 19.543], [3.686, 7.927, 23.534], [0.044, -0.356, 17.975], [7.184, 2.678, 23.522], [3.944, -0.414, 18.098], [5.566, 3.61, 17.705], [8.938, 1.385, 23.151], [1.937, 7.887, 21.579], [3.684, 2.681, 23.52], [0.189, 9.299, 22.062], [9.081, 6.11, 18.168], [7.189, 9.066, 19.921], [8.745, 0.96, 17.516], [0.457, 5.247, 18.374], [0.416, 5.412, 16.35], [7.19, 4.051, 22.052], [0.187, 5.485, 23.58], [5.186, 6.061, 18.494], [3.688, 0.242, 23.579], [5.435, 2.641, 21.565], [5.435, 7.888, 21.579], [0.204, 3.812, 19.884], [7.16, 3.755, 19.874], [0.188, 0.241, 23.581], [0.19, 2.68, 23.52], [0.206, 1.376, 19.189], [1.938, 6.632, 23.158], [3.718, 3.799, 19.844], [7.193, 5.485, 23.583], [8.938, -0.092, 21.771], [5.44, -0.086, 21.769], [0.311, 6.61, 19.877], [0.727, 8.122, 17.559], [5.515, 0.891, 17.763], [0.045, 9.123, 19.98], [8.939, 5.163, 21.765], [8.936, 7.885, 21.578], [3.688, 5.486, 23.578], [5.498, 2.353, 19.341], [7.186, 9.299, 22.064], [5.438, 1.389, 23.15], [7.295, 6.505, 19.751], [1.963, 2.386, 19.498], [7.232, 1.225, 19.574], [2.381, 6.231, 18.379], [1.939, 1.39, 23.148], [7.043, 5.829, 16.315], [1.936, 5.165, 21.764], [1.99, 10.031, 18.602], [5.61, 8.783, 17.918], [7.207, -0.292, 18.066], [7.188, 0.24, 23.584], [8.939, 6.631, 23.158], [0.188, 7.926, 23.534], [5.44, 6.634, 23.16], [3.953, 5.306, 15.975], [7.183, 7.925, 23.536], [3.765, 8.676, 19.777], [-0.064, 3.141, 15.922], [8.83, 8.881, 17.957], [5.957, 4.006, 15.202], [0.385, 10.771, 16.178], [8.804, 3.652, 17.778], [8.798, 0.275, 14.958], [5.452, 7.861, 15.696], [7.95, 0.117, 12.305], [9.11, 4.115, 13.848], [3.502, 9.468, 16.32], [2.035, -0.148, 14.551], [9.142, 7.186, 16.054], [2.099, 7.033, 15.828], [0.164, 2.589, 12.161], [0.194, 1.562, 13.963], [7.315, 9.489, 15.9], [8.921, 4.934, 11.347]]}, "run_times": ["melt and quench of 2 cells with the learned potential PET-MAD, 64 runs (161 atoms): 2,054 to 5,359 s each on 4 vCPUs (AMD EPYC, Intel Xeon).", "r²SCAN relaxation, 128 runs (161 atoms): 134 to 1,491 s each on 16 vCPUs (AMD EPYC, Intel Xeon).", "HSE06 single point, 4 runs (161 atoms): 350 to 534 s each on 16 vCPUs (AMD EPYC)."]}